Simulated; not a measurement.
{"material": "amorphous In₉₃Si₇ oxide", "nominal_atomic_percent": {"In": 36.69, "O": 60.55, "Si": 2.76}, "how_its_cells_were_made": "The learned potential PET-MAD-S 1.6 cooled 6 melts of about 99 atoms (starting temperature 3300 to 3500 K) at 72 to 76 K/ps, with its pressure corrected to DFT's, to 45% of their starting temperature, and then to 300 K in a few ps. VASP, in r²SCAN+rVV10 without spin, then relaxed each glass's atoms and volume at 0 K. Springs kept the hot anions from pairing. So fast a quench leaves more disorder than a real glass has, and the composition may really crystallise or unmix.", "cell": "Number 6 of 6. One cell's values scatter about the glass's.", "atoms_in_the_cell": {"In": 36, "O": 60, "Si": 3}, "structure": {"method": "A learned potential's quench, last relaxed in r²SCAN+rVV10 by our DFT code.", "cubic_cell_side_angstrom": 11.029, "positions_angstrom": {"In": [[2.06, 6.91, 3.96], [1.25, 4.06, 6.44], [5.0, 6.22, 10.59], [3.0, 9.74, 5.4], [10.36, 2.62, 10.55], [5.3, 6.95, 3.7], [8.13, 7.99, 9.49], [7.98, 7.26, 6.56], [9.41, 3.29, 2.44], [7.63, 6.28, 1.44], [3.26, 9.65, 8.56], [5.41, 9.04, 0.68], [0.01, 9.61, 9.35], [1.91, 4.44, 1.53], [7.52, 9.46, 3.37], [7.87, 0.44, 0.26], [2.58, 4.55, 9.34], [0.53, 7.25, 7.07], [4.98, 1.98, 7.37], [7.42, 1.2, 5.15], [5.52, 5.33, 7.46], [7.51, 3.43, 9.8], [1.45, 1.4, 3.78], [8.27, 0.03, 8.16], [10.49, 9.54, 4.74], [5.37, 3.69, 1.35], [6.98, 4.32, 4.57], [4.78, 0.51, 2.87], [2.09, 1.54, 8.22], [2.04, 1.1, 0.3], [6.02, 9.62, 6.31], [9.82, 6.28, 4.35], [10.58, 5.89, 10.06], [4.0, 3.71, 4.45], [10.48, 8.29, 1.6], [2.35, 7.68, 0.48]], "O": [[0.35, 0.41, 5.38], [5.94, 10.77, 4.47], [6.64, 4.88, 0.12], [3.28, 0.31, 6.98], [8.99, 10.53, 1.8], [1.49, 8.66, 8.17], [0.33, 10.17, 2.74], [4.17, 1.33, 9.28], [3.71, 8.15, 4.06], [4.02, 0.42, 0.71], [1.29, 8.53, 5.25], [9.45, 4.25, 9.59], [7.93, 2.68, 3.8], [4.07, 5.93, 8.8], [8.53, 1.57, 9.5], [8.55, 2.44, 0.78], [8.37, 5.42, 5.61], [7.13, 6.4, 8.22], [6.34, 10.56, 1.81], [6.65, 7.91, 2.34], [3.02, 5.15, 3.22], [3.73, 4.42, 0.25], [6.69, 8.02, 5.06], [3.8, 8.76, 10.32], [10.93, 4.01, 1.12], [8.9, 5.26, 2.82], [9.88, 7.79, 5.93], [10.47, 1.55, 3.01], [9.26, 7.03, 0.33], [6.09, 3.53, 8.3], [10.38, 10.85, 7.7], [4.86, 2.56, 2.93], [0.68, 5.75, 5.22], [2.12, 2.98, 4.93], [7.6, 9.09, 7.65], [6.0, 2.11, 0.05], [5.12, 5.4, 5.39], [6.1, 10.71, 10.18], [5.65, 2.74, 5.52], [4.24, 8.82, 6.89], [6.57, 7.61, 10.75], [9.02, 1.6, 6.47], [9.44, 8.13, 3.34], [1.07, 7.01, 2.17], [8.6, 10.43, 4.83], [10.09, 7.49, 8.76], [1.45, 2.73, 9.96], [1.77, 10.98, 9.55], [3.09, 3.36, 7.58], [4.23, 7.22, 1.31], [2.13, 2.31, 1.97], [8.94, 9.92, 9.98], [10.96, 0.73, 0.53], [1.54, 5.84, 10.73], [0.38, 2.28, 7.24], [3.02, 0.06, 3.83], [6.1, 5.18, 2.81], [6.5, 0.53, 7.08], [0.7, 8.87, 0.12], [0.98, 5.37, 8.02]], "Si": [[10.52, 1.05, 6.62], [10.42, 0.25, 2.01], [5.06, 0.89, 10.54]]}}, "density": {"method": "The volume that VASP's r²SCAN+rVV10 gave after the learned potential's quench.", "known_error": "It was 4% from the measured density (root mean square) in 45 oxide glasses and dense films.", "g_per_cm3": 6.41}, "thermal_conductivity": {"method": "Calculated by the harmonic theory of Allen and Feldman, in r²SCAN+rVV10 without spin, by our plane-wave PAW DFT code. That relaxed the cell's atoms again at its volume, to 0.003 eV/Å, and found its force constants by perturbation theory, at 500 eV and Γ. They were interpolated to 4×4×4 wavevectors, with the long-ranged forces of the Born charges. A mode's diffusivity sums its couplings to the others by the heat flux, and we gave that sum's delta function a Gaussian's standard deviation of 1 meV, which is four spacings of the lower half of the modes. The modes have Bose–Einstein statistics, and the structure is frozen at every temperature. Anharmonicity, the long free paths of sound waves, any electrons' heat and a film's interfaces are left out.", "known_error": "It usually reads low, and it failed its check on films. For about 55 bulk oxide glasses at room temperature, it gave a median 0.8 of the measured value, and 0.65 to 1.1 for eight in ten. About a quarter of those were measured as diffusivities, which we multiplied by our own heat capacities. For 19 oxide and nitride films the median was 0.8 too, but that range was 0.5 to 1.6, and it predicted the changes between one laboratory's films no better than assuming none. In–Zn and In–Ga–Zn oxides read 0.45 to 0.75, and no oxide of Hf or Zr could be checked. Other temperatures are nearly unchecked, and the cold values can be much lower still, as Si₃N₄'s was at 100 K.", "at_300_k_w_per_m_k": 0.724, "along_x_y_and_z_at_300_k_w_per_m_k": [0.743, 0.69, 0.74], "by_temperature_w_per_m_k": {"100 K": 0.429, "150 K": 0.55, "200 K": 0.631, "250 K": 0.687, "300 K": 0.724, "400 K": 0.77, "500 K": 0.794, "600 K": 0.809}}, "dielectric_response": {"method": "Perturbation theory in r²SCAN+rVV10 by our DFT code, on a shifted 2×2×2 mesh, with the ions' part from the harmonic modes at Γ. One soft mode can dominate that part in a cell.", "known_error": "These weren't themselves checked against measurements. In 356 oxide cells both constants were a median 2% above those of a method in VASP, whose static constant erred by about 25% against measured oxides. That one was 1.6 to 1.8 times too high for five of nine films with much La or Zr, and only 0.4 to 0.6 of the four highest measured constants, those of Nb₂O₅, SrTa₂O₆, LaLuO₃ and a bismuth borate.", "electronic_dielectric_constant": 4.22, "static_dielectric_constant": 14.1, "mean_born_charges_e": {"In": 3.23, "O": -2.09, "Si": 3.14}}, "run_times": ["r²SCAN+rVV10 relaxation, perturbation theory with a field and Allen–Feldman sums in our DFT code (99 atoms): 771 s on 16 vCPUs (AMD EPYC)."]}